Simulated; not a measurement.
{"formula": "NbPt12Al3", "space_group": "P4/mmm", "property": "electric field gradients and quadrupole couplings", "method": {"name": "r²SCAN", "program": "dft", "known_error": "These runs use's own PAW data, which differ from the ground state's."}, "notes": ["The gradients are for atoms at rest. Vzz is the tensor's principal value of largest size. A coupling is the size of eQVzz/h, for the isotope's tabulated quadrupole moment Q (Stone, IAEA, INDC(NDS)-0833, 2021). A site's number counts its element's sites in the structure's order.", "Spin–orbit coupling is left out, which can move the gradients at and beside Pt. In our tests it moved some heavy elements' by next to nothing, and Bi's in Bi₂Se₃ by over half."], "caution": "Some of these results are doubtful; see the notes after them.", "values": {"sites": {"Nb": {"Vzz_1e21_V_per_m2": 1.08, "asymmetry": 0.0, "isotope": "93Nb", "quadrupole_coupling_size_MHz": 8.36, "highest_NQR_line_MHz": 1.39}, "Pt1": {"Vzz_1e21_V_per_m2": -6.36, "asymmetry": 0.0, "Vzz_axis": "along c"}, "Pt2": {"Vzz_1e21_V_per_m2": -9.49, "asymmetry": 0.0, "Vzz_axis": "along c"}, "Pt3": {"Vzz_1e21_V_per_m2": -11.7, "asymmetry": 0.0, "Vzz_axis": "along c"}, "Pt4": {"Vzz_1e21_V_per_m2": -9.54, "asymmetry": 0.07, "Vzz_axis": "at right angles to c"}, "Pt5": {"Vzz_1e21_V_per_m2": -11.7, "asymmetry": 0.08, "Vzz_axis": "at right angles to c"}, "Al1": {"Vzz_1e21_V_per_m2": 0.03}, "Al2": {"Vzz_1e21_V_per_m2": 0.11, "asymmetry": 0.0, "isotope": "27Al", "quadrupole_coupling_size_MHz": 0.383, "highest_NQR_line_MHz": 0.115}}}, "structure": {"cell": {"a": 3.917, "c": 15.612}, "sites": [["Nb", "1a", 0, 0, 0], ["Pt", "1c", 0.5, 0.5, 0], ["Pt", "1d", 0.5, 0.5, 0.5], ["Pt", "2h", 0.5, 0.5, 0.2508], ["Pt", "4i", 0, 0.5, 0.1257], ["Pt", "4i", 0, 0.5, 0.3763], ["Al", "1b", 0, 0, 0.5], ["Al", "2g", 0, 0, 0.259]], "relaxed_in": "r²SCAN", "starting_structure": "a calculated one from the Alexandria database"}, "ground_state": {"method": "r²SCAN", "program": "dft", "energy_above_hull_meV_per_atom": 2, "magnetic_order": "none"}, "notes_on_the_results": {"notes": ["By Löwdin's projections in the DFT code, Pt3's d orbitals hold 8.99 electrons, and dxy + dx²−y² − (dxz + dyz)/2 − dz² is +0.05, with z along the axis of Vzz; Pt4's d orbitals hold 8.95 electrons, and dxy + dx²−y² − (dxz + dyz)/2 − dz² is 0.00, with z along the axis of Vzz; Pt5's d orbitals hold 8.98 electrons, and dxy + dx²−y² − (dxz + dyz)/2 − dz² is +0.05, with z along the axis of Vzz. These counts move charge from anions to cations, so they compare only between sites with like neighbours, and to about 0.03 electron. A positive imbalance makes Vzz more positive, but uneven p orbitals, which aren't counted, often outweigh it.", "The gradient at Pt1, Pt2, Pt3, Pt4 and Pt5 is what is left of large parts that cancel.", "At Nb, Al1 and Al2, a coarser mesh of k-points may change the gradient by up to a quarter, or by 0.04 × 10²¹ V/m² where it is small.", "We haven't compared a gradient at Pt1, Pt2, Pt3, Pt4 and Pt5 with measurement, so the known error doesn't cover it.", "At Al1 the asymmetry comes out as 0.00, and 27Al's coupling and highest NQR line as 0.124 and 0.037 MHz. Only Vzz is given as a value, and it shows only that the gradient is near zero, since in a metal so small a one may be mostly the k-mesh's noise."]}, "run_times": {"this_property": ["r²SCAN single point with electric field gradients (16 atoms, 768 k-points): 2.1 min on 4 vCPUs (Intel Xeon).", "r²SCAN single point with electric field gradients on a coarser k-mesh as a check (16 atoms, 392 k-points): 32 s on 4 vCPUs (Intel Xeon).", "r²SCAN single point (16 atoms, 864 k-points): 21 s on 16 vCPUs (AMD EPYC).", "Together these used 16 vCPU-minutes."]}}